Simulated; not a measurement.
{"formula": "Cu3(AsO4)2", "space_group": "P2_1/c", "property": "relaxed structure and formation energy", "method": {"name": "r²SCAN", "program": "dft", "known_error": "On oxides and halides in our tests, it missed measured formation enthalpies by 0.07 eV per atom and volumes by 1% on average. Its competing phases and elements may have used any of our builds. Put on one zero, their energies agreed within 0.13 meV per atom in nine of ten, but about one magnetic run in fifty ended in another state."}, "notes": ["A learned potential took the relaxation's first steps, and DFT finished it. No distortion of lower symmetry was looked for, except any that an order of spins or orbitals brings, so the crystal may be unstable against one.", "The hull is built from a list of measured and predicted phases of these elements, in the same method. Most of those were relaxed by a learned potential and then loosely by DFT, which in a few left the potential's cell as it was.", "In our tests the cohesive energies of 22 transition metals missed by 0.4 eV per atom on average, and a compound carries its elements' errors in proportion.", "A label such as Cu1 counts that element's sites, in the structure's order.", "The formation energy is relative to fcc Cu, black As (not its usual form) and O₂ molecules.", "r²SCAN can choose the wrong magnetic order, or give one to a crystal that really has none."], "caution": "Some of these results are doubtful; see the notes after them.", "structure": {"cell": {"a": 5.416, "b": 11.589, "c": 5.092, "beta": 111.84}, "sites": [["Cu", "2a", 0, 0, 0], ["Cu", "4e", 0.3559, 0.1639, 0.7488], ["As", "4e", 0.2352, 0.6147, 0.1088], ["O", "4e", 0.0417, 0.1845, 0.4079], ["O", "4e", 0.2306, 0.0106, 0.7913], ["O", "4e", 0.2792, 0.5823, 0.805], ["O", "4e", 0.493, 0.1881, 0.1709]], "relaxed_in": "r²SCAN", "before_relaxation": {"source": "a measured one from the Crystallography Open Database", "space_group": "P2_1/c", "cell": {"a": 5.394, "b": 11.611, "c": 5.079, "beta": 111.72}, "sites": [["Cu", "2a", 0, 0, 0], ["Cu", "4e", 0.3563, 0.1633, 0.7462], ["As", "4e", 0.2375, 0.6149, 0.1111], ["O", "4e", 0.039, 0.1843, 0.4054], ["O", "4e", 0.2332, 0.0098, 0.7893], ["O", "4e", 0.2797, 0.5827, 0.8079], ["O", "4e", 0.4904, 0.1871, 0.1717]]}}, "values": {"formation_energy_eV_per_atom": -1.077, "energy_above_hull_meV_per_atom": 0, "cohesive_energy_eV_per_atom": 4.17, "band_gap_eV": 1.24, "gap_is_direct": false, "least_direct_gap_eV": 1.29, "density_g_per_cm3": 5.24, "volume_Å3_per_atom": 11.41, "magnetic_order": "antiferromagnetic", "kind_of_order_is_decided_in_this_method": true, "net_moment_μB_per_formula_unit": 0.0, "dimensions_of_bonding": 3, "is_polar": false, "nearest_neighbours_Å": {"As–O": 1.68, "Cu–O": 1.92}, "neighbours": {"Cu1": "4 O (2 at 1.92 and 2 at 1.97 Å) [CuO₄ square]", "Cu2": "6 O (4 at 1.94 to 2.02, 1 at 2.30 and 1 at 2.77 Å) [2 more O at 3.27 to 3.30 Å]", "As": "4 O at 1.68 to 1.73 Å [AsO₄ tetrahedron, angles 104 to 119°]", "O1": "1 As at 1.68 Å and 2 Cu at 1.94 and 2.77 Å", "O2 and O4": "1 As at 1.71 to 1.73 Å and 2 Cu at 1.92 to 2.02 Å", "O3": "1 As at 1.69 Å and 2 Cu at 1.97 and 2.30 Å"}, "shortest_distances_of_other_pairs_Å": {"Cu–As": 3.04, "Cu–Cu": 3.23}, "lowest_mixture_of_other_formulas": [{"formula": "Cu4O(AsO4)2", "space_group": "Pnma", "share_of_atoms": 0.577, "formation_energy_eV_per_atom": -1.023, "structure_is_from": "the Materials Project"}, {"formula": "Cu2As2O7", "space_group": "C2/c", "share_of_atoms": 0.423, "formation_energy_eV_per_atom": -1.108, "structure_is_from": "the Materials Project"}], "energy_above_that_mixture_meV_per_atom": -18}, "measured": ["Measured at an unlisted temperature: a = 5.394 Å, b = 11.611 Å, c = 5.079 Å and β = 111.72° (Hawthorne, American Mineralogist 71, 206, 1986; COD 9000987). The relaxed volume is 0.4% larger. In the measured cell, the relaxed fractional coordinates put every atom within 0.03 Å of its measured place.", "Measured: density 5.263 g/cm³ (lammerite, X-ray density from cell).", "Measured: density 5.032 g/cm³ (synthetic monoclinic P21/c, X-ray density from cell).", "Measured: density 5.18 g/cm³ (lammerite).", "Measured: formation enthalpy -1522.6 kJ/mol (298 K).", "Measured: formation enthalpy -1522.6 kJ/mol, or -1.2139 eV/atom (298 K).", "Measured: volume 11.85 Å³/atom (diffraction).", "Measured: volume 11.37 Å³/atom (diffraction)."], "notes_on_the_results": {"notes": ["Through its 4 O, Cu1 shares corners with 4 Cu (Cu–O–Cu 116 to 123°) and 4 As. Through its 6 O, Cu2 shares edges with 2 Cu, and corners with 2 Cu (Cu–O–Cu 116 to 123°) and 6 As. Through its 4 O, As shares corners with 8 Cu.", "Another structure of this formula, one from the Materials Project in space group P-1, is level with the crystal, and its volume is about 4% larger.", "The relaxed crystal is itself among the listed phases, one from the Materials Project, and the Materials Project or the COD lists a sample in its space group.", "The band gap is indirect, from the zone-boundary point k = (0, 0, 0.5) to a point near k = (0.23, 0.22, −0.08). The least direct gap lies at the zone-boundary point k = (0, 0.5, 0.5). Here k is in the reciprocal axes of the conventional cell.", "Without a U, the gap in r²SCAN of a compound with moments on an open d shell can be several times too narrow."]}, "run_times": {"relaxation_and_ground_state": ["The learned potential PET-MAD, first guess at the structure, which DFT may not use (26 atoms): 11 s on 4 vCPUs (AMD EPYC).", "r²SCAN single point, 2 runs (26 atoms): 27 s (30 k-points, spin-polarised) and 38 s (64 k-points, light settings) on 4 vCPUs (AMD EPYC).", "r²SCAN single point, 24 runs (spin-polarised): from 14 s to 48 s (both of those: 26 atoms, 64 k-points, light settings) on 16 vCPUs (AMD EPYC), summing to 9.6 min.", "r²SCAN relaxation, 2 runs (26 atoms, spin-polarised, 6 steps): 22 s (64 k-points) and 23 s (30 k-points) on 16 vCPUs (AMD EPYC).", "r²SCAN single point with band energies, 3 runs (26 atoms, 140 k-points, spin-polarised): from 45 s (bands at 17 k-points) to 68 s (bands at 93 k-points) on 16 vCPUs (AMD EPYC), summing to 2.9 min.", "Together these used 3.6 vCPU-hours."]}}